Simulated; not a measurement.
{"formula": "TlInCl4", "space_group": "I4_1/amd", "property": "relaxed structure and formation energy", "method": {"name": "r²SCAN+rVV10", "program": "our DFT code"}, "notes": ["A learned potential took the relaxation's first steps, and DFT finished it. No distortion of lower symmetry was looked for, except any that an order of spins or orbitals brings, so the crystal may be unstable against one.", "The values with spin–orbit coupling rest on a further run, with no atom moved. All the others leave it out. In our tests on six compounds, our DFT code and VASP differed by 0.01 eV per atom on average in the coupling's effect on the formation energy.", "The hull is built from a list of measured and predicted phases of these elements, in the same method. Most of those were relaxed by a learned potential and then loosely by DFT, which in a few left the potential's cell as it was.", "Without spin–orbit coupling, which lowers free atoms of Tl, Pb, Bi and Po, the cohesive energy is too high.", "The formation energy is relative to hcp Tl, fcc In and Cl₂ molecules.", "Without spin–orbit coupling, the gap in r²SCAN+rVV10 of a halide of Tl or Pb is typically about 10% too narrow.", "With spin–orbit coupling a gap in r²SCAN+rVV10 is usually too narrow, so it needn't be nearer the real one than the gap without."], "values": {"formation_energy_eV_per_atom": -1.316, "energy_above_hull_meV_per_atom": 88, "cohesive_energy_eV_per_atom": 3.02, "band_gap_eV": 3.87, "gap_is_direct": false, "least_direct_gap_eV": 3.91, "density_g_per_cm3": 3.66, "volume_Å3_per_atom": 34.85, "magnetic_order": "none", "formation_energy_with_spin_orbit_eV_per_atom": -1.283, "band_gap_with_spin_orbit_eV": 3.73, "least_direct_gap_with_spin_orbit_eV": 3.82, "dimensions_of_bonding": 3, "is_polar": false, "nearest_neighbours_Å": {"In–Cl": 2.37, "Tl–Cl": 3.18}, "neighbours": {"Tl": "8 Cl (4 at 3.18 and 4 at 3.32 Å) [distorted TlCl₈ triangular dodecahedron]", "In": "4 Cl at 2.37 Å [InCl₄ tetrahedron, angles 104 to 112°]", "Cl": "1 In at 2.37 Å and 2 Tl at 3.18 and 3.32 Å"}, "lowest_mixture_of_other_formulas": [{"formula": "Tl3InCl6", "space_group": "P4_2/m", "share_of_atoms": 0.556, "formation_energy_eV_per_atom": -1.358, "structure_is_by_analogy": true}, {"formula": "InCl3", "space_group": "C2/m", "share_of_atoms": 0.444, "formation_energy_eV_per_atom": -1.461, "structure_is_by_analogy": true}], "energy_above_that_mixture_meV_per_atom": 88}, "structure": {"origin_choice": 2, "cell": {"a": 9.977, "c": 8.402}, "sites": [["Tl", "4a", 0, 0.75, 0.125], ["In", "4b", 0, 0.25, 0.375], ["Cl", "16h", 0, 0.0622, 0.2017]], "relaxed_in": "r²SCAN+rVV10", "before_relaxation": {"source": "a calculated one from the Alexandria database", "space_group": "I4_1/amd", "origin_choice": 2, "cell": {"a": 10.327, "c": 8.597}, "sites": [["Tl", "4a", 0, 0.75, 0.125], ["In", "4b", 0, 0.25, 0.375], ["Cl", "16h", 0, 0.0684, 0.2012]]}}, "notes_on_the_results": {"notes": ["Through its 8 Cl, Tl shares edges with 4 Tl and 2 In, and corners with 4 In. Through its 4 Cl, In shares edges with 2 Tl, and corners with 4 Tl.", "Another structure of this formula, one built by analogy with a form of TlGaCl₄, in space group Pnma, lies 23 meV per atom below the crystal. That structure has a formation energy of −1.339 eV per atom and 31.0 Å³ per atom, and is listed with 24 atoms in its primitive cell. On its own mesh of k-points, that structure's gap is 4.0 eV in r²SCAN+rVV10.", "No moments survive from a start with parallel spins.", "The band gap is indirect, from a point near k = (0.34, 0.34, 0) to the zone-boundary point k = (0.5, 0.5, 0). At their nearest, the two edges' k-points lie 0.14 Å⁻¹ apart. The least direct gap lies at a point near k = (0.43, 0.43, 0). Here k is in the reciprocal axes of the conventional cell."], "on_the_method": {"known_error": "On compounds with a large volume per atom in our tests, it missed measured formation enthalpies by 0.06 eV per atom and volumes by 1.7% on average. Its competing phases and elements may have used any of our builds. Put on one zero, their energies agreed within 0.13 meV per atom in nine of ten, but about one magnetic run in fifty ended in another state."}}, "run_times": {"relaxation_and_ground_state": ["The learned potential PET-MAD, first guess at the structure, which DFT may not use (12 atoms): 19 s on 4 vCPUs (AMD EPYC).", "Our DFT code, r²SCAN+rVV10 single point, 2 runs (12 atoms, 3×3×3 k-mesh): 4 s and 14 s (spin-polarised) on 4 vCPUs.", "Our DFT code, r²SCAN+rVV10 relaxation (12 atoms, 3×3×3 k-mesh, 6 steps): 14 s on 4 vCPUs (Intel Xeon).", "Our DFT code, r²SCAN+rVV10 relaxation (12 atoms, 5×5×5 k-mesh, 2 steps): 8 s on 16 vCPUs (Intel Xeon).", "Our DFT code, r²SCAN+rVV10 single point with band energies, 2 runs (12 atoms, 3×3×3 k-mesh): 7 s (bands at 38 k-points) and 7 s (bands at 28 k-points) on 16 vCPUs (Intel Xeon).", "Our DFT code, r²SCAN+rVV10 single point with band energies, 2 runs (12 atoms, 3×3×3 k-mesh): 11 s (bands at 22 k-points) and 14 s (bands at 19 k-points) on 4 vCPUs.", "Our DFT code, r²SCAN+rVV10+SOC single point with band energies, 2 runs (12 atoms, 3×3×3 k-mesh): 16 s (bands at 13 k-points) and 18 s (with a search for the band edges over many further k-points) on 16 vCPUs (Intel Xeon).", "Together these used 20 vCPU-minutes."]}}